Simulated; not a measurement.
{"formula": "In4SnS7", "space_group": "Pc", "property": "band gap under pressure", "method": {"name": "r²SCAN+rVV10, from cells of slightly less and more volume with the shape and atoms relaxed, at 0 K", "program": "dft", "known_error": "In our tests of r²SCAN on nine mostly stiff crystals without moments, the gap's dE/d ln V was on average 1.0 eV from the measured one and its dE/dP 7 meV per GPa, though a soft crystal's error per GPa can be many times that."}, "notes": ["The slopes leave out spin–orbit coupling, which can change them.", "The remaining notes are on the crystal's structure and ground state.", "The gap in r²SCAN+rVV10 is typically 20 to 30% too narrow, by our tests."], "structure": {"cell": {"a": 7.735, "b": 6.812, "c": 13.217, "beta": 108.24}, "sites": [["In", "2a", 0, 0.071, 0], ["In", "2a", 0.2598, 0.415, 0.5164], ["In", "2a", 0.3919, 0.26, 0.2541], ["In", "2a", 0.5151, 0.0849, 0.0058], ["Sn", "2a", 0.8715, 0.3522, 0.2113], ["S", "2a", 0.1021, 0.0708, 0.2003], ["S", "2a", 0.2178, 0.2536, 0.9284], ["S", "2a", 0.3756, 0.3972, 0.7071], ["S", "2a", 0.506, 0.2631, 0.4535], ["S", "2a", 0.6303, 0.0727, 0.2047], ["S", "2a", 0.7421, 0.2934, 0.9684], ["S", "2a", 0.9619, 0.2643, 0.4304]], "relaxed_in": "r²SCAN+rVV10", "starting_structure": "a guess, made by putting other elements into another crystal's structure, and relaxing or resizing it with learned potentials"}, "values": {"gap_slope_with_pressure_meV_per_GPa": 59.7, "gap_slope_with_log_volume_eV": -1.54, "least_direct_gap_slope_with_log_volume_eV": -2.33, "hydrostatic_bulk_modulus_GPa": 25.8}, "ground_state": {"method": "r²SCAN+rVV10", "program": "dft", "energy_above_hull_meV_per_atom": 65, "band_gap_eV": 2.07, "band_gap_with_spin_orbit_eV": 2.07, "magnetic_order": "none"}, "notes_on_the_results": {"notes": ["With 2% less and more volume (steps of 0.02 in ln V), and the shape and atoms relaxed, the pressure changes by +0.54 and −0.49 GPa, which is a bulk modulus of 25.8 GPa. Each 1% of volume changes a by 0.24%, b by 0.39% and c by 0.30%, and the angles too.", "The r²SCAN+rVV10 gap changes by +32 meV when squeezed and by −30 meV when stretched, so dE/d ln V is −1.54 eV and dE/dP is 59.7 meV per GPa.", "The least direct gap changes by +48 meV when squeezed and by −45 meV when stretched, so its dE/d ln V is −2.33 eV and its dE/dP is 90.4 meV per GPa."]}, "run_times": {"this_property": ["r²SCAN+rVV10 relaxation in a fixed cell, 7 runs (24 atoms, 60 k-points): from 41 s (4 steps) to 91 s (6 steps) on 16 vCPUs (AMD EPYC), summing to 7.5 min.", "r²SCAN+rVV10 single point with band energies, 3 runs (24 atoms, 18 k-points, bands at 39 k-points): 17 to 24 s each on 16 vCPUs, summing to 61 s.", "Together these used 2.3 vCPU-hours."]}}